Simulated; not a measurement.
{"formula": "CoCrTeO6", "space_group": "P-31c", "property": "orbital make-up of the electronic states", "method": {"name": "r²SCAN+U (U = 2.3 eV on Co and 1 eV on Cr), with Löwdin's projections of the states", "program": "our DFT code", "known_error": "In our tests on eleven compounds of Cr to Ni, VASP's U, which acts on other orbitals than our DFT code's, gave the d states 1 to 9 points more of the valence edge, in one made the lowest empty state another band's, and moved the d states' centre up by up to 0.4 eV and the anion's p down by up to 0.6 in the five where those were compared, while another choice of orbitals often changes a share by 10 to 60% of itself."}, "notes": ["Our DFT code projects the states on free atoms' orbitals, made orthogonal by Löwdin's method, and our own script averages over energy, so counts and shares are approximate.", "A shell's centre is the mean energy of the middle 80% of its filled states, over all its element's atoms, and its marks are the means around their 10% and 90% points. Its count includes its share of the bonds, so a formally empty shell has one too.", "What a shell has below the lowest energy that is counted, as in the 2s bands of N, O and F, is left out, so its count can be short.", "Energies are from the Fermi level, and states are counted down to −12 eV, or −17 for Te 5s. A shell may have gaps between its marks, so its centre is a mean and needn't be a level. Weight in a distant band can pull a mark far out, and the centre too.", "The U lowers the filled states of the shell that it acts on and raises the empty ones, so these figures depend on its size.", "Densities of states are of both spins, and are converged to about 5%, except beside narrow peaks and in dips. Those at the Fermi level are averaged over about 0.1 eV, so beside a steep edge they take in its tail.", "The rest of the states lies in shells that aren't named, such as most elements' outer s, or in no orbital, as between the atoms. Most metals' empty p shells aren't projected on, so their neighbours' counts and shares take in part of that weight.", "These states are calculated without spin–orbit coupling, which would split Te 5p.", "The remaining notes are on the crystal's structure and ground state.", "r²SCAN+U can choose the wrong magnetic order, or give one to a crystal that really has none."], "caution": "The crystal's structure or ground state is in some doubt; see the notes after the results.", "values": {"filled_shells": {"Co 3d": {"electrons_per_atom": 7.1, "centre_eV": -2.78, "lower_mark_eV": -5.3, "upper_mark_eV": -0.6}, "Cr 3d": {"electrons_per_atom": 3.9, "centre_eV": -2.93, "lower_mark_eV": -6.0, "upper_mark_eV": -0.4}, "Te 5s": {"electrons_per_atom": 0.7, "centre_eV": -10.12, "lower_mark_eV": -10.4, "upper_mark_eV": -6.6}, "Te 5p": {"electrons_per_atom": 1.2, "centre_eV": -6.2, "lower_mark_eV": -6.9, "upper_mark_eV": -3.4}, "O 2p": {"electrons_per_atom": 5.0, "centre_eV": -3.43, "lower_mark_eV": -6.4, "upper_mark_eV": -1.2}}, "states_at_the_fermi_level_per_eV_per_atom": 0.27, "mean_states_per_eV_per_atom_in_ranges_from_the_fermi_level": {"−1.5 to 0 eV": 0.62, "−0.3 to 0 eV": 0.37, "0 to 0.3 eV": 0.14, "0 to 1.5 eV": 0.074}, "shares_at_the_fermi_level_percent": {"O 2p": 47, "Cr 3d": 31, "Co 3d": 19, "Te 5p": 1, "the rest": 2}, "states_at_the_fermi_level_per_eV_per_atom_of_its_element": {"Co 3d": 0.45, "Cr 3d": 0.76, "Te 5s": 0.011, "Te 5p": 0.016, "O 2p": 0.19}}, "structure": {"cell": {"a": 5.023, "c": 8.816}, "sites": [["Co", "2b", 0, 0, 0], ["Cr", "2c", "1/3", "2/3", 0.25], ["Te", "2d", "2/3", "1/3", 0.25], ["O", "12i", -0.001, 0.352, 0.633]], "relaxed_in": "r²SCAN+U (U = 2.3 eV on Co and 1 eV on Cr)", "starting_structure": "a calculated one from the Alexandria database"}, "ground_state": {"method": "r²SCAN+U", "program": "our DFT code", "energy_above_hull_meV_per_atom": 72, "magnetic_order": "ferrimagnetic"}, "notes_on_the_results": {"notes": ["Within 1.5 eV of the Fermi level the density of states, per eV and atom and averaged over about 0.1 eV, is highest (1.03) at −1.00 eV. It stays above half of that from −2.03 to −0.48 eV, which reaches beyond those 1.5 eV. Within 1.5 eV of the Fermi level it is lowest (0.000) at +1.35 eV.", "The remaining notes are on the crystal's structure and ground state.", "The Co and Cr ions lie on a symmetry axis and, by a rough count from the net moment, may have their d level partly filled, and no run started from a Jahn–Teller distortion that alternates from ion to ion. So r²SCAN+U could have missed a gap that needs such a distortion, or an order of the orbitals or charges.", "The electrons with a U may settle in several states, and this is the lowest that a search found in this cell.", "The crystal comes out as a metal with its U, which suits insulators: a U favours moments, and an order of charges or orbitals that would open a gap can be missed."]}, "run_times": {"this_property": ["Our DFT code, r²SCAN+U single point with density of states (18 atoms, 256 k-points, 1,800-point k-mesh for the density of states, spin-polarised): 49 s on 16 vCPUs (AMD EPYC)."]}}